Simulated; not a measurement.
{"formula": "La5Ru2", "space_group": "C2/c", "property": "electron–phonon coupling and superconductivity", "method": {"name": "Harmonic phonons and their coupling to the electrons by linear response in r²SCAN, without spin–orbit coupling, and then the isotropic Eliashberg equations, with an assumed μ* of 0.13, the conventional value (arXiv:cond-mat/9604124), which we take at the phonons' root mean square energy", "program": "dft", "known_error": "In our tests on 39 superconductors it gave 0.3 to 5.5 times the measured transition temperature, and typically 1.3 times, on 20 its λ was typically 1.5 times the value inferred from experiment, and a few metals that hardly superconduct, or don't, got transitions of up to 12 K."}, "notes": ["The mesh of phonons stands for a supercell 13 Å wide. The electrons' smearing of 0.4 eV, with which the phonons were calculated, can hide a weak charge-density wave. For the sums over the Fermi surface, the phonons and their coupling were interpolated onto a much denser mesh.", "With an eighth of the points on the mesh for the Fermi surface, λ comes out within 1%, and the transition within 0.1 K. The full mesh's density of states is within 3% of the converged one. The phonons' own mesh wasn't refined. At q = (0.5, 0.5, 0), q = (0.5, 0.5, −0.5), q = (1, 0, 0) and q = (1, 0, −0.5) in the reciprocal axes of the cell that is given, where a distortion would double the primitive cell, the phonons are merely interpolated, so an instability there could be missed.", "Our own script gets the gap at 0 K, which is Δ and not 2Δ, from the isotropic transition by Mitrović's fit, the coherence length from that gap, and the penetration depth from λ and the plasma energy, as means over directions for a crystal without defects."], "structure": {"cell": {"a": 16.896, "b": 6.849, "c": 7.305, "beta": 93.37}, "sites": [["La", "4e", 0, 0.073, 0.25], ["La", "8f", 0.0929, 0.3856, 0.8955], ["La", "8f", 0.2145, 0.0709, 0.3309], ["Ru", "8f", 0.1103, 0.2241, 0.5855]], "relaxed_in": "r²SCAN", "starting_structure": "a calculated one from the Materials Project"}, "values": {"electron_phonon_coupling_lambda": 0.87, "lambda_by_the_element_that_moves": {"La": 0.61, "Ru": 0.27}, "three_lowest_branches_share_of_lambda_percent": 14, "most_strongly_coupled_share_of_the_zone_that_gives_half_of_lambda_percent": 45, "superconducting_temperature_K": 3.8, "superconducting_temperature_at_other_mu_star_K": {"0.10": 4.7, "0.16": 2.9}, "superconducting_temperature_anisotropic_K": 3.7, "superconducting_temperature_by_mcmillans_formula_K": 3.9, "superconducting_temperature_by_allen_and_dynes_formula_K": 4.1, "superconducting_gap_meV": 0.61, "gap_spread_percent": 19, "london_penetration_depth_nm": 140, "coherence_length_nm": 41, "sommerfeld_coefficient_with_phonon_enhancement_mJ_per_K2_per_mol_of_formula_units": 28, "states_of_both_spins_at_fermi_level_per_eV_per_atom": 0.91, "plasma_energy_eV": 2.0, "root_mean_square_fermi_speed_1e6_m_per_s": 0.22, "coupling_weighted_logarithmic_mean_phonon_energy_meV": 7.3, "coupling_weighted_root_mean_square_phonon_energy_meV": 8.5, "lambda_times_mean_square_phonon_energy_meV2": 63, "phonon_energy_below_which_half_of_lambda_lies_meV": 7.4, "highest_phonon_energy_meV": 18}, "ground_state": {"method": "r²SCAN", "program": "dft", "energy_above_hull_meV_per_atom": 6, "magnetic_order": "none"}, "notes_on_the_results": {"notes": ["The anisotropic transition temperature is from equations that let the gap vary over the Fermi surface, and follow the density of states away from the Fermi level. At a quarter of that temperature, the middle 90% of the states at the Fermi level have gaps of 0.54 to 0.65 meV, a spread of 19% of their mean."]}, "run_times": {"this_property": ["r²SCAN single point (14 atoms, 30 k-points): 16 s on 4 vCPUs (AMD EPYC).", "r²SCAN single point (14 atoms, 200 k-points): 18 s on 16 vCPUs (AMD EPYC).", "r²SCAN relaxation (14 atoms, 100 k-points, 2 steps): 9 s on 16 vCPUs (AMD EPYC).", "r²SCAN DFPT electron–phonon coupling with its ground state, Boltzmann resistivity and Eliashberg equations (14 atoms, 48 k-points, 6-point q-mesh, 1,296-point fine k- and q-mesh): 64 min on 60 vCPUs (Intel Xeon).", "Together these used 64 vCPU-hours."]}}